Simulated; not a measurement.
{"molecule": "Co(CO)(NO)(NMe3)", "what": "The cross section and rate for the ionisation of carbonyl(nitrosyl)(trimethylamine)cobalt by electrons, with its polarisability, in the gas", "formula": "C4H9CoN2O2", "ligands": {"CO": "carbonyl", "NO": "nitrosyl", "NMe3": "trimethylamine"}, "about": "Each species is calculated as one molecule in vacuum, in its lowest form found. Molecules are chosen to fill series, and some have never been made.", "series": ["The ions of Co(CO)(NO)L (L neutral), in the gas"], "method": {"structure": "The lowest form found of the neutral, a singlet, from starts that the learned potential OrbMol-v2 proposed. It was relaxed in ωB97X-D3(BJ), in PySCF.", "cross_section": "The binary-encounter-Bethe (BEB) model of Kim and Rudd (Phys. Rev. A 50, 3954), a formula with no fitted constant, on the binding and kinetic energies of Hartree–Fock orbitals from PySCF 2.15.1. Those are in def2-TZVP. The level with the largest share (71%) of the orbital that ωB97X-D3(BJ)'s ion lacks is moved to ωB97M-V's vertical ionisation energy, as is any that lies above that, and the others keep Hartree–Fock's energies, which are often too deep. The rates depend strongly on those levels, so they're rougher than the peak. It's the total over all the ions that a collision gives, but leaves out excitation followed by autoionisation. Orbitals of like energies are listed together. Atoms beyond Ne have that basis uncontracted, and SBKJC core potentials, after Huo and Kim (Chem. Phys. Lett. 319, 576). Ionisation from those cores is left out.", "on_G₀W₀'s_levels": "The same sum, on ωB97X-D3(BJ)'s orbitals in that basis, with their binding energies from PySCF's G₀W₀ (density-fitted, by analytic continuation), and with no level moved. Each estimates a band of the photoelectron spectrum, without spin–orbit coupling, though beyond about 20 eV a real band often breaks up into satellites. Levels that DFT puts deeper than 40 eV only keep DFT's energies, and are marked so. A level's make-up is Löwdin's, in the free atoms' orbitals. Each spin has levels of its own, which only roughly stand for the ion's multiplets.", "dipole_and_polarisability": "ωB97M-V without its VV10 term, in PySCF, with all electrons in x2c-TZVPPall and diffuse functions. The polarisability is the electronic part alone, from the dipole in small static fields."}, "checks_against_measurements": ["On 1 measured peak cross section of a transition metal's compound, BEB on Hartree–Fock's levels is off by 0.30 Å² (2.0%), but that is too few to judge. BEB on G₀W₀'s levels is off by 9.7%.", "The rates, and the cross sections away from the peak, aren't checked.", "On 23 measured first photoelectron bands of transition metals' compounds (mostly closed shells), G₀W₀ is off by a mean of 0.25 eV (2.6%) and at most 0.7 eV, which passes the limit of 5% that was set beforehand. Their deeper levels aren't checked.", "On 16 measured polarisabilities (of hydrides, halides, three metallocenes and OsO4), ωB97M-V is off by a mean of 0.31 Å³ (3.6%), which passes the limit of 6% that was set beforehand, as do its trends. It had no case like this one, so this counts as unchecked."], "doubts": ["Some of these results are doubtful; see the notes after them."], "vertical_ionisation_energy_eV": {"ωB97M-V": 6.61, "PBE0-D3(BJ)": 6.64, "r²SCAN-D4": 6.76, "B2GP-PLYP-D3(BJ)": 6.71}, "Hartree–Fock_orbitals_[binding_eV,kinetic_eV,electrons]": [[8.3, 125.9, 1], [8.5, 91.8, 1], [9.1, 73.6, 1], [10.2, 128.1, 1], [11.0, 144.5, 1, "moved to the ionisation energy"], [11.4, 80.6, 1], [12.3, 60.8, 1], [12.3, 88.4, 1], [12.8, 78.1, 1], [12.8, 108.0, 1], [13.7, 152.3, 1], [14.7, 184.3, 1], [14.9, 36.8, 4], [15.3, 29.8, 2], [15.5, 132.8, 1], [16.0, 74.7, 1], [16.1, 28.6, 3], [16.5, 71.3, 1], [16.5, 104.9, 1], [16.7, 123.4, 1], [17.2, 56.6, 2], [17.3, 105.2, 1], [17.6, 58.0, 2], [17.9, 56.6, 2], [18.4, 32.3, 3], [18.4, 35.4, 1], [18.6, 121.0, 1], [19.2, 30.4, 1], [19.3, 36.2, 1], [21.5, 76.0, 2], [21.8, 67.7, 1], [23.4, 39.0, 2], [25.7, 73.4, 1], [27.1, 36.9, 4], [34.9, 46.5, 2], [37.8, 72.2, 1], [40.4, 77.0, 3], [75.5, 113.2, 3], [83.3, 115.6, 2], [84.6, 116.0, 1], [119.2, 59.9, 1], [126.2, 60.8, 1], [307.6, 436.0, 8], [424.4, 602.0, 4], [560.3, 794.4, 4]], "BEB_cross_section_Å²": {"8 eV": 0.0729, "10 eV": 0.343, "12 eV": 0.75, "15 eV": 1.59, "20 eV": 4.32, "30 eV": 9.79, "50 eV": 15.3, "70 eV": 17.3, "100 eV": 17.8, "200 eV": 15.5, "500 eV": 9.83, "1000 eV": 6.18}, "its_peak": {"eV": 95, "Å²": 17.8}, "BEB_rate_coefficient_for_Maxwellian_electrons_m³_per_s": {"kT = 2 eV": {"value": 4.6e-16, "with_the_methods'_highest_and_lowest_ionisation_energies": [4.4e-16, 4.6e-16]}, "kT = 3 eV": {"value": 2.9e-15, "with_the_methods'_highest_and_lowest_ionisation_energies": [2.8e-15, 2.9e-15]}, "kT = 5 eV": {"value": 1.8e-14, "with_the_methods'_highest_and_lowest_ionisation_energies": [1.7e-14, 1.8e-14]}, "kT = 10 eV": {"value": 9.9e-14, "with_the_methods'_highest_and_lowest_ionisation_energies": [9.8e-14, 9.9e-14]}}, "on_G₀W₀'s_levels": {"G₀W₀_levels_[binding_eV,kinetic_eV,electrons,make-up]": [[7.1, 95.5, 1, "33% N 2p, 31% O 2p"], [7.3, 173.2, 1, "81% Co 3d"], [7.4, 91.5, 1, "36% N 2p, 33% O 2p"], [7.4, 147.1, 1, "64% Co 3d"], [7.7, 144.5, 1, "66% Co 3d"], [8.3, 146.5, 1, "51% Co 3d"], [8.3, 165.0, 1, "68% Co 3d"], [8.3, 186.1, 1, "84% Co 3d"], [8.7, 194.2, 1, "91% Co 3d"], [9.5, 200.2, 1, "88% Co 3d"], [11.2, 54.6, 1, "51% N 2p, 21% H 1s"], [11.5, 81.9, 1, "35% N 2p, 26% Co 3d"], [13.6, 55.5, 2, "38% O 2p, 36% N 2p"], [13.8, 40.4, 2, "41% C 2p, 24% H 1s"], [14.0, 35.7, 2, "52% C 2p, 30% H 1s"], [14.3, 30.5, 2, "57% C 2p, 40% H 1s"], [14.6, 75.8, 1, "35% O 2p"], [14.8, 53.5, 1, "32% C 2p, 23% C 2s"], [15.0, 33.5, 2, "54% C 2p, 30% H 1s"], [15.1, 29.5, 2, "58% C 2p, 34% H 1s"], [15.1, 59.0, 2, "55% O 2p, 21% N 2p"], [15.2, 54.5, 4, "61% O 2p, 23% C 2p"], [15.3, 71.2, 1, "38% O 2p"], [16.0, 69.2, 1, "42% O 2p, 23% N 2p"], [17.0, 32.5, 4, "49% C 2p, 22% H 1s"], [17.4, 30.9, 2, "45% C 2p, 24% N 2p"], [18.4, 67.7, 2, "46% O 2p, 23% C 2s"], [19.5, 73.6, 1, "37% N 2s, 21% O 2s"], [20.9, 39.8, 2, "36% H 1s, 24% C 2s"], [21.4, 74.9, 1, "41% N 2s, 22% O 2s"], [24.0, 38.0, 4, "47% C 2s, 30% H 1s"], [29.8, 47.3, 2, "44% N 2s, 25% C 2s"], [33.2, 74.7, 1, "48% O 2s, 26% N 2s"], [34.2, 77.8, 3, "55% O 2s"], [66.4, 113.6, 3, "99% Co 3p", "DFT's"], [69.1, 114.8, 3, "99% Co 3p", "DFT's"], [104.5, 59.9, 1, "98% Co 3s", "DFT's"], [107.0, 60.3, 1, "98% Co 3s", "DFT's"], [281.3, 435.5, 8, "99% C 1s", "DFT's"], [393.9, 601.5, 4, "100% N 1s", "DFT's"], [524.1, 793.7, 4, "100% O 1s", "DFT's"]], "BEB_cross_section_Å²": {"8 eV": 0.149, "10 eV": 0.831, "12 eV": 1.59, "15 eV": 2.91, "20 eV": 6.96, "30 eV": 13.6, "50 eV": 19.8, "70 eV": 21.7, "100 eV": 22.0, "200 eV": 18.7, "500 eV": 11.8, "1000 eV": 7.38}, "its_peak": {"eV": 88, "Å²": 22.1}, "BEB_rate_coefficient_for_Maxwellian_electrons_m³_per_s": {"kT = 2 eV": 9.3e-16, "kT = 3 eV": 5.3e-15, "kT = 5 eV": 2.8e-14, "kT = 10 eV": 1.4e-13}, "agreement": "Its first level, at 7.11 eV, is 8% above ωB97M-V's vertical ionisation energy. Its peak is 24% above that on Hartree–Fock's levels, and its rate at kT = 3 eV is 84% above theirs."}, "in_ωB97M-V": {"dipole_moment_D": 6.73, "mean_polarisability_Å³": 16.2}, "atoms_in_ωB97X-D3(BJ)_Å": "Co 0.000 0.000 0.000; C -0.290 -1.307 -1.188; O -0.561 -2.203 -1.852; N -0.727 0.001 1.552; O -1.296 -0.134 2.582; C 2.586 0.794 -1.117; N 1.303 1.437 -0.795; C 0.703 2.006 -2.012; C 1.511 2.499 0.205; H 3.310 1.531 -1.515; H 3.007 0.335 -0.211; H 2.426 0.006 -1.866; H 1.354 2.791 -2.444; H 0.555 1.212 -2.756; H -0.274 2.447 -1.771; H 1.936 2.064 1.120; H 0.546 2.958 0.459; H 2.196 3.279 -0.180", "notes_on_the_results": {"doubts": ["In ωB97M-V, Co(CO)(NO)(NMe3) is a mixture of spins (⟨S²⟩ is 1.35, against 0.00 for a pure singlet), and no energy is corrected for that.", "In ωB97M-V, Co(CO)(NO)(NMe3)⁺ at the neutral's structure is a mixture of spins (⟨S²⟩ is 1.52, against 0.75 for a pure doublet), and no energy is corrected for that."]}, "run_times": ["ωB97X-D3(BJ) relaxations of a neutral species, with its vibrations, and its single points in four functionals and with spin–orbit coupling, and its ions at that structure, its Hartree–Fock orbitals and its dipole in small fields, in PySCF (18 atoms): 2,475 s on 8 vCPUs (Intel Xeon).", "ωB97X-D3(BJ) single points of a neutral and its cation, with the neutral's Hartree–Fock orbitals and G0W0 levels, in PySCF (18 atoms): 851 s on 8 vCPUs (AMD EPYC)."]}